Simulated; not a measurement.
{"material": "amorphous Dy₂Zr₂O₇ on monolayer MoS₂", "family": "amorphous insulators on monolayer channels", "design": {"channel": "MoS2", "host": "Zr", "guest": "Dy", "share": 0.5, "nitrogen": 0}, "what": "one periodic stack of amorphous Dy₂Zr₂O₇ and monolayer MoS₂, with two interfaces", "formula": "Dy20Mo12Zr20H8O74S24", "method": "A stack is periodic, with one perfect trigonal prismatic sheet of 12 formula units between the two faces of a film of the insulator. The film was melted and quenched alone by the learned potential PET-MAD, with every mass set to 25 u, and four hydrogens on each face, which extra anions balance (two H₂O in an oxide). Restraints kept it within 21 Å, the anions apart, and each hydrogen on an anion near its face. That potential, with D3's dispersion, laid the sheet on the film and set the stack's height. Then r²SCAN+rVV10 relaxed its atoms for up to about eight steps at Γ, and r²SCAN at one other k-point lined up the sheet and the film's middle by the potentials at their atoms. The insulator's edges are medians over 6 cells of the glass alone, which PET-MAD quenched and r²SCAN relaxed. They are from PBE0 with 1/ε∞ of exact exchange, in one snapshot of PET-MAD's zero-point and 300 K vibrations. The sheet is cut from the 2H crystal, as r²SCAN+rVV10 relaxes that. Its edges are the free sheet's in HSE06, each moved as spin–orbit coupling moves r²SCAN's. The code is our DFT code, but for the crystal, the spin–orbit shifts and the glass's ε∞, which are VASP's.", "check_against_measurements": {"summary": "This method failed its check, against 20 barriers for holes by photoemission on MoS₂ and WS₂ of one or more layers. A change of insulator was 1.31 eV off (root mean square), where 0.5 was allowed and predicting no change gives 1.28. The values were 1.0 eV off, and the worst, one each of TiO₂ and ZnO, 2.5 eV. Three changes of channel on silica were 0.95 eV off, against 0.57. Six conduction edges by internal photoemission were from 0.4 eV too low to 1.4 eV too high. These figures are from before hydrogen was tethered to the anions in the melt. The channel's gap, which the barrier for electrons subtracts, is unchecked, as are the density, the permittivity and the bonds.", "properties": {}}, "known_limit": "Where our DFT code holds a lanthanide's 4f shell in the core, it uses pslibrary's PAW files with an added f projector. That projector was set by agreement with VASP, so a repeat in VASP isn't wholly independent.", "caveats": ["The barriers rest on the dipoles of the film's faces, which the potential and the assumed amount of hydrogen set, and the standard errors leave that out. The potential feels no long-range field, and nothing keeps a film unpolarised. So a stack's barriers are for the film's middle, between faces whose own can differ by 2 eV. An insulator that is grown on a sheet may meet it quite differently, and its screening of the sheet's gap isn't included.", "A stack has a gap if r²SCAN gives it over 0.3 eV at its one k-point. The others are averaged in, and the mean is unsound if they are the majority.", "The learned potential treated Dy as Y. DFT has Dy with its 4f shell in the core, so the edges leave out any 4f levels.", "By our own rule, a cell is partly crystallised if its cations' strongest Bragg peak is over half a perfect crystal's. Glassy ones have 0.15 to 0.4 of it, and some lie between.", "The hybrid's gaps of these glasses can miss those of real films by about 2 eV either way. Silica's is 9.9 eV against a measured 8.9 (Afanas'ev and Stesmans, 2000).", "The quick quench leaves defects in some films, such as molecules of water, or silicon with under four anions."], "against_photoemission": "This very pair wasn't compared. In the check's ZrO₂ on monolayer MoS₂, the barrier for holes is 1.51 eV below one group's measured value. In the check's ZrO₂ on multilayer MoS₂, the barrier for holes is 0.23 eV above one group's measured value. Those two groups' measurements conflict by about 1.7 eV, once the calculated change with thickness is allowed for. This design may miss by another amount.", "this_stack": {"electron_barrier_ev": 2.958, "hole_barrier_ev": 0.73, "r2scan_gap_at_one_k_point_ev": 1.906}, "mean_of_all_stacks": {"electron_barrier_ev": 2.941, "hole_barrier_ev": 0.747, "percent_with_a_gap": 100.0}, "partly_crystallised": false, "strongest_bragg_peak_of_the_cations": 0.216, "closest_pair_across_without_hydrogen": {"atoms": "S–O", "angstrom": 3.06}, "hydrogens_on_no_anion": 0, "oxygens_with_two_or_more_hydrogens": 1, "quench_ps": 14.1, "structure_from_learned_potential": {"lattice_angstrom": [[11.0, 0.0, 0.0], [-5.5, 9.526, 0.0], [0.0, 0.0, 25.643]], "sites_fractional": [["Mo", 0.1738, 0.692, 0.0648], ["S", 0.8406, 0.3583, 0.0044], ["S", 0.8389, 0.3579, 0.1259], ["Mo", 0.3412, 0.0246, 0.0648], ["S", 0.0062, 0.6903, 0.0042], ["S", 0.0069, 0.6907, 0.1255], ["Mo", 0.1739, 0.1915, 0.0661], ["S", 0.8406, 0.8579, 0.0036], ["S", 0.8388, 0.8581, 0.125], ["Mo", 0.3401, 0.525, 0.0645], ["S", 0.0093, 0.194, 0.006], ["S", 0.0034, 0.1907, 0.1256], ["Mo", 0.5065, 0.8592, 0.0636], ["S", 0.1729, 0.5247, 0.0043], ["S", 0.1749, 0.5266, 0.1257], ["Mo", 0.5074, 0.3578, 0.0655], ["S", 0.1735, 0.0253, 0.0049], ["S", 0.1736, 0.0223, 0.1255], ["Mo", 0.6743, 0.691, 0.064], ["S", 0.34, 0.3567, 0.0049], ["S", 0.3414, 0.3606, 0.1262], ["Mo", 0.839, 0.0239, 0.0643], ["S", 0.5068, 0.6909, 0.0035], ["S", 0.5086, 0.6943, 0.1233], ["Mo", 0.6733, 0.1915, 0.0647], ["S", 0.3391, 0.8584, 0.0037], ["S", 0.3412, 0.8582, 0.125], ["Mo", 0.8397, 0.5242, 0.0651], ["S", 0.5069, 0.1919, 0.0044], ["S", 0.5072, 0.191, 0.1257], ["Mo", 0.0056, 0.8566, 0.0648], ["S", 0.6731, 0.5228, 0.0043], ["S", 0.6739, 0.5257, 0.1256], ["Mo", 0.0066, 0.3595, 0.0656], ["S", 0.6742, 0.0262, 0.0034], ["S", 0.6724, 0.0242, 0.1246], ["O", 0.2907, 0.8359, 0.7794], ["O", 0.4649, 0.857, 0.5661], ["O", 0.7238, 0.0658, 0.6352], ["O", 0.9455, 0.9495, 0.5821], ["O", 0.4789, 0.7889, 0.343], ["Dy", 0.2537, 0.1528, 0.5945], ["Zr", 0.2124, 0.973, 0.3757], ["O", 0.2194, 0.4303, 0.715], ["O", 0.4907, 0.2199, 0.6014], ["O", 0.8158, 0.15, 0.5352], ["O", 0.3234, 0.462, 0.4301], ["O", 0.1702, 0.729, 0.5174], ["O", 0.108, 0.2505, 0.57], ["Dy", 0.4719, 0.8309, 0.8114], ["O", 0.0428, 0.1787, 0.6641], ["Zr", 0.5544, 0.4133, 0.5709], ["O", 0.7294, 0.3212, 0.6766], ["Dy", 0.8493, 0.9101, 0.4037], ["Zr", 0.9143, 0.1054, 0.5994], ["Dy", 0.5212, 0.337, 0.6921], ["O", 0.655, 0.9513, 0.7631], ["O", 0.9417, 0.54, 0.3262], ["O", 0.1213, 0.8507, 0.3167], ["O", 0.812, 0.8345, 0.3203], ["O", 0.9368, 0.1033, 0.8993], ["Zr", 0.6784, 0.137, 0.7105], ["O", 0.6832, 0.5138, 0.6301], ["O", 0.2958, 0.1562, 0.6772], ["Zr", 0.9317, 0.4975, 0.5408], ["O", 0.2413, 0.5453, 0.8065], ["O", 0.1237, 0.4759, 0.3738], ["Dy", 0.4482, 0.2078, 0.4549], ["O", 0.3583, 0.4829, 0.3318], ["Dy", 0.8368, 0.0603, 0.8161], ["O", 0.5239, 0.1615, 0.7402], ["O", 0.0226, 0.4183, 0.4932], ["Dy", 0.8025, 0.747, 0.624], ["O", 0.5908, 0.5671, 0.5117], ["Dy", 0.6133, 0.0296, 0.3534], ["O", 0.9457, 0.6719, 0.5843], ["O", 0.106, 0.2617, 0.3137], ["Dy", 0.6042, 0.1171, 0.5711], ["O", 0.2052, 0.7272, 0.4081], ["O", 0.055, 0.2118, 0.4416], ["O", 0.6871, 0.5417, 0.3071], ["O", 0.3261, 0.6674, 0.6464], ["O", 0.5737, 0.5374, 0.7367], ["O", 0.8585, 0.3385, 0.4048], ["Zr", 0.3288, 0.6306, 0.3888], ["O", 0.1277, 0.9932, 0.7517], ["O", 0.1405, 0.7699, 0.684], ["Zr", 0.9094, 0.7037, 0.3101], ["O", 0.8436, 0.8122, 0.4768], ["Zr", 0.7192, 0.6055, 0.4469], ["O", 0.3489, 0.3044, 0.7623], ["Zr", 0.4977, 0.7014, 0.5262], ["O", 0.9089, 0.7044, 0.39], ["Dy", 0.2187, 0.7666, 0.6021], ["O", 0.2118, 0.9503, 0.5745], ["O", 0.9329, 0.3052, 0.858], ["O", 0.6348, 0.9687, 0.8675], ["Zr", 0.9938, 0.5595, 0.4047], ["Dy", 0.2105, 0.3695, 0.501], ["Zr", 0.3811, 0.4962, 0.7697], ["O", 0.0004, 0.5436, 0.7515], ["O", 0.3421, 0.211, 0.3787], ["O", 0.1952, 0.9569, 0.4557], ["Dy", 0.2159, 0.4359, 0.6286], ["Dy", 0.3177, 0.991, 0.7175], ["Zr", 0.2566, 0.4001, 0.258], ["O", 0.9035, 0.5912, 0.4751], ["O", 0.5414, 0.6657, 0.8239], ["O", 0.1465, 0.1864, 0.2269], ["Dy", 0.8981, 0.5331, 0.6704], ["O", 0.9364, 0.8272, 0.2399], ["Zr", 0.2051, 0.2899, 0.3801], ["Zr", 0.5563, 0.3469, 0.3342], ["O", 0.7167, 0.8409, 0.6785], ["Zr", 0.5337, 0.8236, 0.6467], ["Zr", 0.0235, 0.382, 0.7947], ["O", 0.618, 0.7475, 0.5898], ["O", 0.4682, 0.9579, 0.6682], ["O", 0.6423, 0.6904, 0.4], ["O", 0.3972, 0.397, 0.6196], ["O", 0.849, 0.8472, 0.7959], ["O", 0.3613, 0.2771, 0.517], ["O", 0.8446, 0.2258, 0.7568], ["O", 0.0609, 0.2125, 0.7902], ["Dy", 0.9702, 0.0378, 0.2837], ["O", 0.4621, 0.7042, 0.7347], ["O", 0.0373, 0.4979, 0.6116], ["Zr", 0.6878, 0.7487, 0.7469], ["O", 0.0679, 0.0449, 0.3669], ["Dy", 0.584, 0.6742, 0.3123], ["O", 0.6272, 0.2248, 0.3203], ["O", 0.8175, 0.105, 0.3056], ["Zr", 0.1553, 0.1805, 0.7288], ["O", 0.8517, 0.702, 0.7059], ["Dy", 0.0038, 0.7787, 0.7651], ["Dy", 0.2289, 0.6539, 0.7266], ["Dy", 0.9516, 0.3442, 0.312], ["O", 0.4302, 0.7535, 0.4578], ["O", 0.4074, 0.3032, 0.274], ["O", 0.7474, 0.0372, 0.4191], ["O", 0.4137, 0.011, 0.3953], ["O", 0.7219, 0.364, 0.5418], ["O", 0.4878, 0.0612, 0.497], ["Zr", 0.3304, 0.8674, 0.4723], ["Dy", 0.0298, 0.8369, 0.5188], ["O", 0.4474, 0.5878, 0.2384], ["O", 0.6097, 0.4007, 0.4139], ["Zr", 0.8783, 0.218, 0.4588], ["O", 0.3203, 0.5529, 0.5497], ["O", 0.11, 0.4428, 0.2495], ["H", 0.3875, 0.2287, 0.2499], ["H", 0.4674, 0.6295, 0.204], ["H", 0.9953, 0.8264, 0.2122], ["H", 0.167, 0.1598, 0.1937], ["H", 0.643, 0.9904, 0.9042], ["H", 0.5858, 0.661, 0.8555], ["H", 0.0275, 0.1146, 0.9066], ["H", 0.9515, 0.2029, 0.8918]]}, "structure_after_r2scan": {"lattice_angstrom": [[11.0, 0.0, 0.0], [-5.5, 9.526, 0.0], [0.0, 0.0, 25.643]], "sites_fractional": [["Mo", 0.18, 0.7527, 0.0605], ["S", 0.8466, 0.4197, 0.0002], ["S", 0.846, 0.4187, 0.1222], ["Mo", 0.3472, 0.0858, 0.0597], ["S", 0.0118, 0.7507, 0.9997], ["S", 0.0133, 0.7526, 0.1215], ["Mo", 0.1786, 0.2523, 0.0603], ["S", 0.8445, 0.9172, 0.9998], ["S", 0.8472, 0.9202, 0.1217], ["Mo", 0.3456, 0.5854, 0.0612], ["S", 0.013, 0.2543, 0.9999], ["S", 0.0127, 0.2523, 0.1217], ["Mo", 0.513, 0.9193, 0.0605], ["S", 0.1799, 0.5855, 0.0001], ["S", 0.1794, 0.5869, 0.122], ["Mo", 0.5124, 0.4188, 0.0613], ["S", 0.1784, 0.0854, 0.999], ["S", 0.1799, 0.0839, 0.1195], ["Mo", 0.6797, 0.7521, 0.0615], ["S", 0.3464, 0.4196, 0.0001], ["S", 0.3439, 0.417, 0.1221], ["Mo", 0.8468, 0.086, 0.0603], ["S", 0.513, 0.7515, 0.0003], ["S", 0.5127, 0.7532, 0.1218], ["Mo", 0.6798, 0.2528, 0.0607], ["S", 0.3468, 0.9186, 0.9992], ["S", 0.3467, 0.9199, 0.1212], ["Mo", 0.8458, 0.5852, 0.0613], ["S", 0.514, 0.2541, 0.9996], ["S", 0.5123, 0.2512, 0.1216], ["Mo", 0.0115, 0.9177, 0.0601], ["S", 0.6791, 0.5854, 0.0004], ["S", 0.6793, 0.5852, 0.1224], ["Mo", 0.013, 0.4196, 0.0612], ["S", 0.68, 0.0863, 0.9996], ["S", 0.6801, 0.0858, 0.1213], ["O", 0.2827, 0.8114, 0.7738], ["O", 0.4298, 0.8361, 0.5513], ["O", 0.722, 0.0452, 0.642], ["O", 0.9447, 0.9339, 0.5843], ["O", 0.4877, 0.7724, 0.3456], ["Dy", 0.2489, 0.1353, 0.5949], ["Zr", 0.1966, 0.9276, 0.3781], ["O", 0.2257, 0.4089, 0.7159], ["O", 0.4861, 0.1972, 0.6031], ["O", 0.8089, 0.1313, 0.5392], ["O", 0.3247, 0.438, 0.4321], ["O", 0.1506, 0.7019, 0.5166], ["O", 0.1046, 0.2303, 0.5717], ["Dy", 0.4589, 0.8002, 0.8073], ["O", 0.0352, 0.1666, 0.6672], ["Zr", 0.5516, 0.3883, 0.5701], ["O", 0.7274, 0.3085, 0.6774], ["Dy", 0.8558, 0.8913, 0.4074], ["Zr", 0.9093, 0.088, 0.602], ["Dy", 0.519, 0.3156, 0.689], ["O", 0.6318, 0.9332, 0.7542], ["O", 0.9448, 0.5285, 0.3334], ["O", 0.1384, 0.8397, 0.3098], ["O", 0.8185, 0.8198, 0.3235], ["O", 0.9246, 0.0928, 0.8921], ["Zr", 0.6756, 0.1263, 0.712], ["O", 0.6728, 0.4972, 0.6309], ["O", 0.29, 0.1445, 0.6781], ["Zr", 0.9345, 0.4879, 0.5394], ["O", 0.2423, 0.5314, 0.8058], ["O", 0.1297, 0.4587, 0.3772], ["Dy", 0.4339, 0.18, 0.4555], ["O", 0.3681, 0.4687, 0.3346], ["Dy", 0.8194, 0.0241, 0.8096], ["O", 0.5078, 0.133, 0.7355], ["O", 0.0202, 0.4025, 0.4908], ["Dy", 0.7907, 0.7272, 0.6219], ["O", 0.5861, 0.5586, 0.5187], ["Dy", 0.6129, 0.0127, 0.3572], ["O", 0.9353, 0.6524, 0.5846], ["O", 0.1086, 0.2487, 0.3171], ["Dy", 0.583, 0.0756, 0.5756], ["O", 0.2115, 0.7118, 0.4096], ["O", 0.0504, 0.1887, 0.4443], ["O", 0.6964, 0.5296, 0.3118], ["O", 0.3343, 0.6513, 0.6482], ["O", 0.5642, 0.4953, 0.7412], ["O", 0.8618, 0.313, 0.404], ["Zr", 0.3363, 0.6121, 0.3909], ["O", 0.119, 0.9646, 0.7475], ["O", 0.1295, 0.7368, 0.6827], ["Zr", 0.9243, 0.6997, 0.3136], ["O", 0.8431, 0.7885, 0.4803], ["Zr", 0.7069, 0.5816, 0.4554], ["O", 0.3271, 0.2717, 0.7734], ["Zr", 0.4868, 0.6865, 0.5314], ["O", 0.9765, 0.7465, 0.3903], ["Dy", 0.2214, 0.7392, 0.6006], ["O", 0.2122, 0.9286, 0.5809], ["O", 0.946, 0.3211, 0.8652], ["O", 0.6245, 0.9426, 0.8615], ["Zr", 0.0061, 0.5439, 0.4093], ["Dy", 0.2046, 0.3522, 0.5025], ["Zr", 0.3754, 0.4669, 0.7727], ["O", 0.9969, 0.5166, 0.7514], ["O", 0.342, 0.1911, 0.3786], ["O", 0.2086, 0.9497, 0.4626], ["Dy", 0.2147, 0.4143, 0.6296], ["Dy", 0.3061, 0.965, 0.7077], ["Zr", 0.2622, 0.3886, 0.2624], ["O", 0.8894, 0.5642, 0.4701], ["O", 0.5432, 0.6452, 0.8232], ["O", 0.142, 0.1771, 0.2278], ["Dy", 0.896, 0.5182, 0.6664], ["O", 0.9406, 0.819, 0.2419], ["Zr", 0.205, 0.2657, 0.3833], ["Zr", 0.5568, 0.3345, 0.3388], ["O", 0.7275, 0.8173, 0.6847], ["Zr", 0.5399, 0.8081, 0.6642], ["Zr", 0.0146, 0.3619, 0.7983], ["O", 0.6097, 0.7578, 0.596], ["O", 0.458, 0.9371, 0.6566], ["O", 0.6532, 0.6714, 0.4016], ["O", 0.3934, 0.3766, 0.6199], ["O", 0.8453, 0.8197, 0.7971], ["O", 0.3593, 0.2615, 0.5192], ["O", 0.8264, 0.2052, 0.7651], ["O", 0.042, 0.1877, 0.79], ["Dy", 0.9732, 0.0268, 0.2877], ["O", 0.4658, 0.6778, 0.7346], ["O", 0.0395, 0.4834, 0.6095], ["Zr", 0.6917, 0.7042, 0.7484], ["O", 0.0717, 0.027, 0.368], ["Dy", 0.5934, 0.6601, 0.3142], ["O", 0.6234, 0.2089, 0.3256], ["O", 0.8196, 0.0918, 0.308], ["Zr", 0.1482, 0.1571, 0.7309], ["O", 0.8457, 0.6694, 0.7084], ["Dy", 0.0115, 0.751, 0.7639], ["Dy", 0.2205, 0.6228, 0.7254], ["Dy", 0.9539, 0.33, 0.3163], ["O", 0.431, 0.7276, 0.459], ["O", 0.4163, 0.2994, 0.2736], ["O", 0.7473, 0.0148, 0.4214], ["O", 0.4074, 0.9823, 0.3984], ["O", 0.7236, 0.3632, 0.5439], ["O", 0.499, 0.0539, 0.4961], ["Zr", 0.3381, 0.8522, 0.4762], ["Dy", 0.0364, 0.8268, 0.5224], ["O", 0.4504, 0.5773, 0.2389], ["O", 0.6007, 0.3821, 0.4187], ["Zr", 0.8723, 0.1957, 0.461], ["O", 0.3071, 0.5352, 0.5519], ["O", 0.1177, 0.4331, 0.253], ["H", 0.3988, 0.2205, 0.2523], ["H", 0.4495, 0.6362, 0.2111], ["H", 0.0115, 0.8279, 0.2175], ["H", 0.1722, 0.1455, 0.1982], ["H", 0.6343, 0.967, 0.8978], ["H", 0.5882, 0.6445, 0.8553], ["H", 0.0192, 0.1098, 0.89], ["H", 0.9397, 0.1934, 0.8924]]}, "definitions": "The barrier for holes is the channel's valence edge less the insulator's, and that for electrons is the insulator's conduction edge less the channel's. By our own rule, the glass's valence edge passes over one filled level for every 20 anions, which in oxides usually puts it 0.2 to 0.7 eV under the highest, and with nitrogen can put it further. Its conduction edge passes over up to as many empty levels that are spread over fewer than ten atoms.", "run_times": ["r²SCAN and HSE06 on the channel in our DFT code, 2 runs (3 to 12 atoms): 8 to 30 s each on 16 vCPUs (AMD EPYC, Intel Xeon).", "melt, quench and vibrations of the glass with PET-MAD, 6 runs (99 atoms): 1,645 to 2,192 s each on 4 vCPUs (AMD EPYC).", "r²SCAN relaxation of the glass in our DFT code, 6 runs (99 atoms): 100 to 491 s each on 16 vCPUs (AMD EPYC, Intel Xeon).", "levels of the glass in our DFT code, once with HSE06 and twice with dielectric-dependent PBE0, 6 runs (99 atoms): 226 to 477 s each on 16 vCPUs (AMD EPYC, Intel Xeon).", "melt and quench of the film with PET-MAD, 16 runs (122 atoms): 630 to 2,782 s each on 4 vCPUs (AMD EPYC, Intel Xeon).", "relaxation of the sheet on the film with PET-MAD and D3, 16 runs (158 atoms): 476 to 1,164 s each on 4 vCPUs (AMD EPYC).", "r²SCAN+rVV10 relaxation of the stack in our DFT code, 16 runs (158 atoms): 69 to 206 s each on 16 vCPUs (AMD EPYC, Intel Xeon)."]}